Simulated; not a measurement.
{"formula": "SrSc2F8", "space_group": "C2/m", "property": "point defect", "of": {"defect": "interstitial H"}, "method": {"name": "DD-RSH-CAM supercell at one k-point, with the atoms held where r²SCAN left them after a search in PBEsol, and corrected for its size", "program": "VASP 6.6.1, with our DFT code for the band gap and the permittivities, and pydefect 0.10.1 for the correction", "known_error": "Hydrogen's levels were 0.13 eV from measured ones on average in eight semiconductors, though in wide gaps it came out deep where a shallow state is also seen."}, "notes": ["Charges from +1 to −1 were calculated, in a supercell of 66 atoms whose images lie 9.5 Å apart. There, at one mean-value k-point, away from Γ, VASP relaxed eleven defect structures with PBEsol, and then, with r²SCAN, the best at each charge that the defect held. A relaxation stops, often at its first step in the second functional, once it is predicted to gain under 4 meV more in the first or 8 meV in the second, and that gain is counted. One that runs out of steps may have up to 50 meV left. The size correction (after Kumagai and Oba) uses a static permittivity of 10.9 to 13.7 by axis.", "VASP then ran DD-RSH-CAM on four of the defect's structures and on the perfect cell, with the atoms held. Those are the states that were stable in r²SCAN or might become so, and the hybrid hasn't tested any other charge. The valence-band top is the perfect cell's highest level, moved by r²SCAN's step from its k-point to the true top, and the gap of 11.9 eV is DD-RSH-CAM's by our DFT code. DD-RSH-CAM's share of exact exchange falls from 100% at short range to 38% at long range, which is the inverse of the crystal's electronic permittivity, and is half way between at 0.3 Å.", "Only its likeliest places were calculated, so a lower one may have been missed. Only the nearest neighbours are listed, so longer bonds may be left out.", "In our tests on seven alkali halides, DD-RSH-CAM's gap was within 0.45 eV of the measured one in five, and 0.8 and 1.3 eV too wide in the two fluorides. So this gap may be too wide, and levels may lie nearer one edge or both than is given.", "The remaining notes are on the crystal's structure and ground state.", "The gap of a halide in r²SCAN is typically 25 to 35% too narrow, by our tests."], "caution": "Some of these results are doubtful; see the notes after them.", "structure": {"cell": {"a": 6.547, "b": 9.784, "c": 4.026, "beta": 100.07}, "sites": [["Sr", "2a", 0, 0, 0], ["Sc", "4h", 0, 0.3237, 0.5], ["F", "4g", 0, 0.2593, 0], ["F", "4i", 0.3928, 0, 0.2216], ["F", "8j", 0.1894, 0.1388, 0.5674]], "relaxed_in": "r²SCAN", "starting_structure": "a calculated one from the Alexandria database"}, "values": {"host_band_gap_eV": 11.94, "stable_charges": [1, -1], "transition_levels": [{"charges": "+1/-1", "above_valence_band_eV": 8.98, "below_conduction_band_eV": 2.97}]}, "ground_state": {"method": "r²SCAN", "program": "our DFT code", "energy_above_hull_meV_per_atom": 13, "magnetic_order": "none"}, "notes_on_the_results": {"notes": ["As the Fermi level rises through the gap, the defect's charge goes from +1 to −1. (+1/−1) lies 8.98 eV above the valence-band top and 2.97 eV below the conduction-band bottom. It takes more than one electron at once (negative U), and there the charge 0 lies 1.19 eV higher.", "Counting from the valence-band top, the study from r²SCAN's energies, in HSE06's gap of 8.1 eV, has (+1/−1) at 6.37 eV. That puts (+1/−1) 1.73 eV below HSE06's conduction-band bottom.", "At a charge of +1, it has 2 F at 1.12 Å. At a charge of −1, it has 1 Sc at 1.73 Å.", "At a charge of +1, DD-RSH-CAM leaves a force of 1.0 eV/Å, net of any in the perfect cell, on an atom, so that state might gain up to some tenths of an eV by relaxing."]}, "run_times": {"this_property": ["Our DFT code, r²SCAN DFPT permittivity and Born charges with their ground state (11 atoms, 80 k-points, further k-points of its own for the field's response): 9 s on 16 vCPUs (AMD EPYC).", "Our DFT code, RPA@r²SCAN dielectric matrix at one q-point with its ground state (11 atoms, 5 k-points, 1,139 empty bands, 150 eV screening cutoff): 18 s on 16 vCPUs (Intel Xeon).", "Our DFT code, DD-RSH-CAM single point (11 atoms, 45 k-points): 32 s on 16 vCPUs (Intel Xeon).", "Our DFT code, DD-RSH-CAM's screened stand-in single point with band energies (11 atoms, 45 k-points, bands at 3 k-points): 19 s on 16 vCPUs (AMD EPYC).", "Our DFT code, r²SCAN single point (11 atoms, 80 k-points): 13 s on 4 vCPUs (Intel Xeon).", "Our DFT code, HSE06 single point with band energies (11 atoms, 45 k-points, bands at 3 k-points): 24 s on 16 vCPUs (AMD EPYC).", "Our DFT code, r²SCAN single point with band energies (11 atoms, 175 k-points, bands at 4 k-points): 20 s on 4 vCPUs (Intel Xeon).", "Our DFT code, r²SCAN DFPT Γ-point phonons, permittivity and Born charges with their ground state (11 atoms, 80 k-points, further k-points of its own for the field's response): 18 s on 16 vCPUs (AMD EPYC).", "pydefect, finite-size charge corrections, 18 runs: 2 to 3 s each on 4 vCPUs, summing to 43 s.", "Its runs, timed or not, include those on the perfect crystal, and the semilocal search for the defect's structures."]}}